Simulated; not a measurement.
{"formula": "Rb2ReH9", "space_group": "P-62m", "property": "refractive index and optical absorption", "method": {"name": "r²SCAN by independent particles, moved to HSE06's gap, without excitons, local fields, phonons or spin–orbit coupling", "program": "dft", "known_error": "In our tests on 54 crystals with direct gaps over 1.2 eV, it missed the refractive index measured below the gap by 3% on average, while Abbe numbers were about a quarter too high, and absorption near the edge was often only half the measured."}, "notes": ["The onsets share the error of HSE06's gap. In our tests on 19 crystals other than halides to which it gave over 6 eV, HSE06 missed the measured gap, mostly an edge of absorption, by 0.65 eV on average, and was usually too narrow.", "The remaining notes are on the crystal's structure and ground state.", "The gap in r²SCAN is typically 20 to 30% too narrow, by our tests.", "With spin–orbit coupling a gap in r²SCAN is usually too narrow, so it needn't be nearer the real one than the gap without."], "caution": "Some of these results are doubtful; see the notes after them.", "structure": {"cell": {"a": 9.926, "c": 5.744}, "sites": [["Rb", "3f", 0.4094, 0, 0], ["Rb", "3g", 0.7378, 0, 0.5], ["Re", "1a", 0, 0, 0], ["Re", "2d", "1/3", "2/3", 0.5], ["H", "3f", 0.8313, 0, 0], ["H", "6i", 0.1216, 0, 0.2071], ["H", "6k", 0.1498, 0.519, 0.5], ["H", "12l", 0.2291, 0.6924, 0.2873]], "relaxed_in": "r²SCAN", "starting_structure": "a guess, made by putting other elements into another crystal's structure, and relaxing or resizing it with learned potentials"}, "values": {"refractive_index_at_long_wavelengths": 1.69, "electronic_permittivity": 2.87, "refractive_index_at_589_nm": 1.72, "birefringence_at_long_wavelengths": 0.006, "birefringence_at_589_nm": 0.006, "abbe_number": 39, "onset_of_direct_absorption_at_1_per_μm_eV": 6.41, "onset_above_band_gap_eV": 0.19, "onset_of_direct_absorption_at_10_per_μm_eV": 6.5, "direct_absorption_at_589_nm_per_μm": 0, "efficiency_of_an_ideal_solar_cell_0.5_μm_thick_by_direct_absorption_percent": 0.0}, "ground_state": {"method": "r²SCAN", "program": "dft", "energy_above_hull_meV_per_atom": 0, "magnetic_order": "none"}, "notes_on_the_results": {"notes": ["Every transition is moved up by 0.67 eV, which makes the least direct gap 6.40 eV, as in HSE06. The band gap in HSE06 is 6.22 eV, and without phonons nothing is absorbed between the two.", "The transition across r²SCAN's least direct gap, at Γ, is allowed: its Kane energy 2|p|²/m is 1.90 eV, as a mean over polarisations (2.8 across c and 0.00 along c). That is summed over the 2 transitions within about 0.03 eV of the lowest. Another strong transition lies only 0.15 eV higher, and isn't counted.", "The polarisations' onsets lie close together: their spread, from where one reaches 1 per μm to where all do, is 0.06 eV.", "Up to 13 eV, the mean ε₂, smoothed by 0.1 eV, has peaks of 4.8 at 8.0 eV and 3.3 at 10.7 eV.", "Spin–orbit coupling, which is left out, narrows the least direct gap by 0.19 eV, and may move the onsets by as much."]}, "run_times": {"this_property": ["HSE06 single point with band energies (36 atoms, 16 k-points, bands at 3 k-points): 41 s on 16 vCPUs (Intel Xeon).", "r²SCAN single point with independent-particle optics (36 atoms, 45 k-points, 191 bands, k·p interpolation between the k-points): 3.4 min on 4 vCPUs (Intel Xeon).", "r²SCAN single point with independent-particle optics (36 atoms, 45 k-points, 1 k-point for the optics, 88 empty bands): 68 s on 4 vCPUs (Intel Xeon).", "Together these used 29 vCPU-minutes."]}}